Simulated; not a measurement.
{"formula": "C11H12BrClN2O2", "space_group": "P-1", "property": "band gap", "method": {"name": "HSE06, without phonons or spin–orbit coupling, but for the values that name the coupling", "program": "dft", "known_error": ""}, "notes": ["Coordinates of k are in the reciprocal axes of the conventional cell."], "caution": "The crystal's structure or ground state is in some doubt; see the notes after the results.", "values": {"band_gap_eV": 3.86, "gap_type": "direct", "valence_top_at": "zone-boundary point k = (0.5, 0, −0.5)", "conduction_bottom_at": "zone-boundary point k = (0.5, 0, −0.5)", "least_direct_gap_eV": 3.86, "band_gap_with_spin_orbit_eV": 3.85}, "structure": {"cell": {"a": 6.58, "b": 7.146, "c": 13.924, "alpha": 99.75, "beta": 98.08, "gamma": 105.44}, "sites": [["C", "2i", 0.011, 0.3775, 0.3349], ["C", "2i", 0.1123, 0.3717, 0.7401], ["C", "2i", 0.169, 0.4889, 0.8476], ["C", "2i", 0.2161, 0.1868, 0.9078], ["C", "2i", 0.2114, 0.3841, 0.927], ["C", "2i", 0.2194, 0.6883, 0.566], ["C", "2i", 0.2588, 0.0957, 0.9855], ["C", "2i", 0.2529, 0.4897, 0.0255], ["C", "2i", 0.2617, 0.5446, 0.611], ["C", "2i", 0.2981, 0.2039, 0.0824], ["C", "2i", 0.2978, 0.4011, 0.1036], ["H", "2i", 0.0494, 0.7332, 0.2724], ["H", "2i", 0.0327, 0.1697, 0.4214], ["H", "2i", 0.1417, 0.376, 0.2966], ["H", "2i", 0.1886, 0.1014, 0.8325], ["H", "2i", 0.2254, 0.2888, 0.7239], ["H", "2i", 0.26, 0.9426, 0.97], ["H", "2i", 0.2525, 0.6434, 0.0401], ["H", "2i", 0.2928, 0.7577, 0.5115], ["H", "2i", 0.2889, -0.0146, 0.4117], ["H", "2i", 0.3344, 0.4863, 0.1795], ["H", "2i", 0.3047, 0.1023, 0.5183], ["H", "2i", 0.3808, 0.4665, 0.6064], ["O", "2i", 0.1717, 0.6624, 0.8649], ["O", "2i", 0.207, 0.0479, 0.4536], ["N", "2i", 0.05, 0.7344, 0.6012], ["N", "2i", 0.1146, 0.5041, 0.6719], ["Br", "2i", 0.3559, 0.0764, 0.1876], ["Cl", "2i", 0.4585, 0.7948, 0.3446]], "relaxed_in": "r²SCAN+rVV10", "starting_structure": "a measured one from the Crystallography Open Database"}, "ground_state": {"method": "r²SCAN+rVV10", "program": "dft", "energy_above_hull_meV_per_atom": 255, "band_gap_eV": 3.07, "magnetic_order": "none"}, "notes_on_the_results": {"notes": ["The gap with spin–orbit coupling is HSE06's, less the 0.01 eV that the coupling takes from the gap in r²SCAN on this structure.", "The remaining notes are on the crystal's structure and ground state.", "The crystal's relaxation moved far from the starting structure.", "Its volume ends 6% smaller than in the measured structure from which it began. The calculation leaves out thermal and zero-point expansion."]}, "run_times": {"this_property": ["HSE06 single point with band energies (58 atoms, 12 k-points, bands at 6 k-points): 27 s on 32 vCPUs (Intel Xeon).", "r²SCAN single point, 2 runs (58 atoms): 15 s (18 k-points) and 39 s (80 k-points) on 16 vCPUs (Intel Xeon).", "r²SCAN single point with band energies, 3 runs (58 atoms, 18 k-points): from 23 s (bands at 75 k-points) to 28 s (bands at 87 k-points) on 16 vCPUs (Intel Xeon), summing to 77 s.", "r²SCAN+SOC single point with band energies (58 atoms, 18 k-points, with a search for the band edges over many further k-points): 38 s on 16 vCPUs (AMD EPYC).", "Together these used 59 vCPU-minutes.", "Of these, the runs added for a study of the band edges with spin–orbit coupling (methods run: r²SCAN, r²SCAN+SOC) used 45 vCPU-minutes.", "A calculation may also rest on runs that weren't added for it."]}}